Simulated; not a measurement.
{"formula": "NbO2", "space_group": "I4_1/a", "property": "sound speeds, the Debye temperature, and rough estimates of the thermal conductivity", "method": {"name": "Christoffel's equation for sound, starting from the crystal as relaxed in MS2", "program": "VASP 6.6.1", "in_general": "The elastic constants, from strained cells in the ground state's own method, give the speeds and the Debye temperature. Cahill's model gives the conductivity of a glass, and Slack's formula a rough one for the crystal, with no scattering calculated and the anharmonicity guessed from Poisson's ratio. In our test on 51 measured crystals, with r²SCAN's elastic constants, Slack's was typically off by a factor of 2.6, either way. The ground state's own program gives the stresses. Our own scripts fit the elastic constants to them, and apply the published formulas."}, "structure": {"origin_choice": 2, "cell": {"a": 13.707, "c": 5.993}, "sites": [["Nb", "16f", 0.1134, 0.1242, 0.4737], ["Nb", "16f", 0.1253, 0.3845, 0.2203], ["O", "16f", 0.0129, 0.374, -0.0112], ["O", "16f", 0.0263, 0.3757, 0.5038], ["O", "16f", 0.1248, 0.0238, 0.7483], ["O", "16f", 0.1251, 0.0128, 0.2577]], "relaxed_in": "MS2", "starting_structure": "a measured one from the Crystallography Open Database"}, "values": {"longitudinal_sound_speed_of_a_polycrystal_in_km/s": null, "shear_sound_speed_of_a_polycrystal_in_km/s": null, "Debye_mean_of_the_sound_speeds_in_km/s": null, "highest_sound_speed_in_any_direction_in_km/s": null, "lowest_sound_speed_in_any_direction_in_km/s": null, "acoustic_impedance_of_a_polycrystal_in_MRayl": null, "Debye_temperature_from_the_elastic_constants_in_K": null, "least_lattice_thermal_conductivity_at_300_K_by_Cahill's_model_in_W/(m_K)": null, "lattice_thermal_conductivity_at_300_K_by_Slack's_formula_in_W/(m_K)": null}, "notes_on_the_results": {"notes": ["Sound, from the elastic constants by VASP's MS2: not settled. Two cells with opposite strains lie on average 0.07 meV per atom lower than they would if their stress were linear in the strain, so the stresses give no reliable elastic constants. That happens where the atoms are about to shift off their places, and any strain of that kind tips them."]}, "run_times": {"this_calculation": ["The learned potential PET-OMat, finite-difference Hessian to precondition DFT's relaxation, 5 runs (48 atoms): 15 to 26 s each on 4 vCPUs (AMD EPYC), summing to 1.7 min.", "VASP, MS2 relaxation in a fixed cell for the elastic constants, 5 runs (48 atoms, 160 k-points): from 34 min (3 steps) to 4.5 h (8 steps) on 32 vCPUs (AMD EPYC), summing to 14 h.", "Together these used 443 vCPU-hours."]}}